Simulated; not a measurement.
{"formula": "NH4In(HPO3)2", "space_group": "P6_3mc", "property": "surface energy and band edges", "of": {"face": "(1 0 -1 0)", "termination": "O, with HP (out of NH2InP) at 1.47 Å, 2 O at 2.20 Å, 2 H at 2.56 Å, NHIn (out of NH2InP) at 3.04 Å, O at 3.16 Å, 2 O at 3.89 Å, H at 4.01 Å and H2P2 at 4.62 Å beneath it as cut"}, "method": {"name": "r²SCAN+rVV10 on a slab, with HSE06 for the band edges that are marked so", "program": "dft", "known_error": "In our tests on ten faces, ionisation energies were on average 0.4 eV off in HSE06 and 0.8 in r²SCAN, and up to 1.1 and 1.7 too low (MgO), and seven faces' affinities 0.3 and 0.4 eV off on average, and up to 0.9 and 1.2; the surface energy is untested."}, "notes": ["The band edges are the crystal's own, and leave out the face's states in the gap.", "Layers, chains or molecules can stay where the learned potential left them, with forces under the limit, so the outer atoms' moves are unsure.", "The cut isn't flat, but goes round some atoms.", "The cut breaks 5.6 In–O (2.11 to 2.15 Å) bonds per nm², besides 8.5 H···O (2.20 to 2.31 Å) hydrogen bonds, for the two new faces together.", "The slab is bare and stoichiometric. A learned potential (PET-OMat) chose its cut and starting positions, from which r²SCAN+rVV10 relaxed it, with its middle held. A reconstruction may have been missed.", "The remaining notes are on the crystal's structure and ground state.", "The gap in r²SCAN+rVV10 is typically 20 to 30% too narrow, by our tests."], "caution": "Some of these results are doubtful; see the notes after them.", "structure": {"cell": {"a": 5.456, "c": 13.004}, "sites": [["N", "2b", "1/3", "2/3", 0], ["H", "2a", 0, 0, 0.2439], ["H", "2b", "1/3", "2/3", 0.4384], ["H", "2b", "1/3", "2/3", 0.9214], ["H", "6c", 0.4354, 0.5646, 0.0266], ["In", "2b", "1/3", "2/3", 0.7013], ["P", "2a", 0, 0, 0.1364], ["P", "2b", "1/3", "2/3", 0.3307], ["O", "6c", 0.1542, 0.8458, 0.5996], ["O", "6c", 0.4886, 0.5114, 0.2998]], "relaxed_in": "r²SCAN+rVV10", "starting_structure": "a measured one from the Crystallography Open Database", "slab": {"atoms": 160, "thickness_A": 23.6, "surface_cell": {"a": 5.46, "b": 13.0, "gamma": 90.0}}}, "values": {"surface_energy_J_per_m2": null, "ionisation_energy_eV": 8.66, "electron_affinity_eV": 3.72, "ionisation_energy_hse06_eV": 9.52, "electron_affinity_hse06_eV": 3.39, "gap_at_face_eV": 2.61, "filled_surface_states_above_valence_top_eV": 1.89, "empty_surface_states_below_conduction_bottom_eV": 0.45, "tensile_surface_stress_averaged_over_directions_N_per_m": 0.9, "outer_atoms_move_out_from_slab_middle_A": {"O": -1.13}}, "ground_state": {"method": "r²SCAN+rVV10", "program": "dft", "energy_above_hull_meV_per_atom": 12, "magnetic_order": "none"}, "notes_on_the_results": {"notes": ["Relaxed in a learned potential, the crystal would itself distort in this face's cell. That may have lowered the surface energy by up to 0.11 J/m², so it isn't given as a value. The slab's free planes may have distorted too, so its other values are less sure.", "Relaxing moves O atoms by up to 2.4 Å, so the values are of a face that has rearranged, and may no longer end as it was cut.", "The surface energy isn't converged with thickness: a thinner slab gives 0.9 J/m².", "The gap at the face isn't converged with thickness: a thinner slab's is at most 1.30 eV."]}, "run_times": {"this_property": ["The learned potential PET-OMat, first guess at the structure, which DFT may not use (32 atoms): 9 s on 4 vCPUs (Intel Xeon).", "The learned potential PET-OMat, screening and relaxations of candidate slabs, 8 runs: from 5.1 min (at most 128 atoms, 1 face) to 28 min (at most 200 atoms, 5 faces) on 16 vCPUs (AMD EPYC), summing to 1.8 h.", "r²SCAN+rVV10 single point, 22 runs: from 14 s (96 atoms, 3 k-points, cell with vacuum) to 7.4 min (192 atoms, 30 k-points, cell with vacuum) on 16 vCPUs (AMD EPYC), summing to 47 min.", "r²SCAN+rVV10 single point, 6 runs (32 atoms): from 12 s (54 k-points) to 44 s (64 k-points) on 4 vCPUs, summing to 3.0 min.", "r²SCAN+rVV10 relaxation in a fixed cell, 6 runs (cell with vacuum): from 42 s (96 atoms, 6 k-points, 8 steps) to 2.4 min (192 atoms, 4 k-points, 11 steps) on 16 vCPUs (AMD EPYC), summing to 8.7 min.", "r²SCAN+rVV10 single point with band energies, 3 runs (cell with vacuum): from 2.1 min (160 atoms, 8 k-points, bands at 18 k-points) to 2.7 min (192 atoms, 6 k-points, bands at 12 k-points) on 16 vCPUs (AMD EPYC), summing to 7.2 min.", "r²SCAN+rVV10 single point with band energies (32 atoms, 32 k-points, bands at 1 k-point): 13 s on 4 vCPUs (AMD EPYC).", "HSE06 single point (32 atoms, 32 k-points): 26 s on 16 vCPUs (AMD EPYC).", "HSE06 single point, 2 runs (96 atoms, 3 k-points, cell with vacuum): 76 to 89 s each on 16 vCPUs (AMD EPYC).", "Together these used 47 vCPU-hours.", "These runs were for 8 cuts of its faces together."]}}